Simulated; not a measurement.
{"film": "amorphous In–Ga oxide (In:Ga = 3:1)", "defect": "an oxygen vacancy", "method": "Plane-wave PAW DFT in VASP 6.6.1, with the potentials In_d, Ga_d_GW, Zn, O and H, at 450 eV, in a periodic amorphous cell of about 72 metal atoms, made self-consistent at the one k-point (¼, ¼, ¼). Each run begins with a rough one in PBEsol, which in a charged cell gives a BRMIX warning, as it starts from neutral atoms. Every run is a single point at a structure that r²SCAN relaxed in our DFT code, in a cell that a learned potential had quenched. A defect's structure is a minimum from a search about one site. It needn't be the lowest there, nor its charge the stable one. The cell has one defect for about 100 O, and a uniform background cancels any charge. Its O are matched to the perfect film's by the least movement, which also names any vacant site, and a distance from the defect is from the nearest of that site and its H. r²SCAN and LAK are meta-GGAs, and HSE06 is a screened hybrid. A quadrupole coupling, as NMR sees it, is C_Q = eQV_zz/h, where V_zz is the largest principal value in size of the electric field gradient at the nucleus, with the atoms at rest and no spin. η is that tensor's asymmetry, from 0 to 1, and near 1 the sign of C_Q means little. Q is 2.85783 for ²H, −25.58 for ¹⁷O, 772 for ¹¹⁵In, 107 for ⁷¹Ga and 122 for ⁶⁷Zn, in mb (Pyykkö, Mol. Phys. 116, 1328, 2018), the last good to 8%. The cores are frozen, so their polarisation is left out. The atoms described are any H, any hydroxyl's O, the nearest metal to any H on metal and, where electrons are trapped, the nearby metal or pair of metals whose spheres gain most s electrons in r²SCAN. Beside an H, those must also match the metals that hold the electrons in our DFT code. If that leaves no O or no metal, the most changed one is added, which is that within 4 Å whose 1s level the defect moves most, up or down. In, Ga and Zn count as bonded to O within 2.65, 2.35 and 2.5 Å, and to H within 2.45, 2.2 and 2.25, and H to O within 1.3.", "film's_making": "The film is modelled by 8 cubic, periodic and stoichiometric cells of 180 atoms, with no surface and no hydrogen of their own. A learned potential cooled each from a melt, at 10 K/ps from 1,900 to 700 K, at no pressure. r²SCAN relaxed the cells to zero pressure, though a cube keeps a shear stress of about 1 GPa, and aged them: it put a vacancy (neutral, and +2) or a proton at each O, or a hydride beside each metal atom, relaxed, undid that and relaxed again, and kept any form that was over 0.04 eV lower with no O–O or metal–metal bond. A wider search can still find lower ones. A sputtered or ALD film isn't made so, and its structure may differ.", "known_errors": "Against PySCF's r²SCAN with all electrons in 11 small molecules, the gradients at In, Ga and Zn were on average 10 to 12% too small with the usual potentials, and 2 to 4% with semicore ones, which free the next s and p shells. With either they were about 4% too small at O, and 3% too large at H. In four cells of amorphous InGaZnO₄, semicore potentials raised In's by 10%, Ga's by 9% and Zn's by 4%. No value here is corrected for that. In five defects' cells with the usual potentials, a cutoff of 600 eV or four k-points moved an element's in r²SCAN by under 1% on average. No larger cell was tried, and no second code has repeated a film.", "lab_check": "Against seven measured couplings of Zn, Ga and O in crystalline oxides and hydroxides, r²SCAN's median miss was 20%, which misses our bar of 15%, LAK's 20% and HSE06's 18%. r²SCAN's were 20 to 26% too small at three Ga, 43% at the one Zn, and up to 17% too large at three O. With semicore potentials, which we tried afterwards, its median miss was 18%. We found none at In or H, or in a film.", "series": "Quadrupole couplings: oxygen vacancies in amorphous In–Ga oxide (In:Ga = 3:1)", "cell": {"name": "cell 7, site 149", "atoms_with_no_defect": "In54 Ga18 O108", "side_Å": 13.26, "film's_density_g/cm³": 6.51}, "charge": "0", "metals_about_the_vacant_site_in_the_perfect_film": "In2Ga2", "atoms_within_4_Å_of_the_defect_or_described_below,_by_their_numbers_in_this_cell,_xyz_in_Å": "the vacant site: 0.00 0.00 0.00; Ga 67: -0.96 -1.40 0.18; O 85: 1.02 0.75 -1.66; In 0: -0.24 1.55 1.62; Ga 62: 2.18 0.85 -0.22; In 43: -1.12 1.37 -1.76; O 140: 2.26 -0.71 0.95; O 127: -0.62 2.54 -0.12; O 90: -0.17 -2.69 -0.88; O 88: -2.31 0.72 1.80; O 96: 0.23 0.11 3.08; O 148: 2.02 2.13 1.21; O 115: -2.82 -1.52 -0.14; O 118: -1.28 -2.38 1.80; O 100: -1.92 -0.29 -2.70; Ga 71: 1.88 -0.79 2.79; O 159: 2.55 -1.78 -1.77; In 38: -1.84 -0.86 3.20; In 3: 1.76 -0.20 -3.37; O 102: -3.23 1.82 -1.10; In 23: 1.74 -3.43 -0.44; Ga 65: -3.64 1.36 0.65; Ga 63: -3.14 -1.50 -1.96", "about_this_form": ["This form is a minimum in r²SCAN, but not in HSE06. Relaxing it in HSE06 in our DFT code led to another structure, with a move of 0.6 Å and a formation energy about 0.1 eV lower. All values here, HSE06's included, are at r²SCAN's structure.", "In r²SCAN this form's highest filled level lies over the conduction edge or within 0.3 eV of it, so in a larger cell the band may take its electrons.", "In 0 gains under 0.2 e of Bader charge in our DFT code's r²SCAN, or a tenth of the two trapped electrons, so it isn't counted as sharing them."], "nuclei": [{"nucleus": "¹⁷O of atom 148", "is": "the most changed O within 4 Å", "neighbours_(and_how_many_O_each_metal_has)": "Ga at 1.93 Å (4 O), In at 2.20 Å (5 O), In at 2.37 Å (5 O), In at 2.42 Å (6 O)", "from_the_defect_Å": 3.18, "in_the_perfect_film": "In at 2.10 Å (5 O), In at 2.15 Å (6 O), In at 2.17 Å (6 O)", "moved_from_there_Å": 0.33, "in_the_perfect_film_in_r²SCAN": {"C_Q_MHz": 4.87, "η": 0.4}, "C_Q_MHz": {"r²SCAN": 2.82, "LAK": 2.7, "HSE06": 2.92}, "η": {"r²SCAN": 0.77, "LAK": 0.72, "HSE06": 0.79}}, {"nucleus": "⁷¹Ga of atom 67", "is": "a metal with a share of the trapped electrons", "neighbours": "O at 1.85, 1.90 and 1.92 Å; nearest metal Ga at 3.06 Å", "from_the_defect_Å": 1.7, "in_the_perfect_film": "O at 1.81, 1.84, 1.85 and 1.86 Å; nearest metal Ga at 3.05 Å", "moved_from_there_Å": 0.17, "s_electrons_gained_in_r²SCAN": 0.11, "in_the_perfect_film_in_r²SCAN": {"C_Q_MHz": 12.1, "η": 0.73}, "C_Q_MHz": {"r²SCAN": 10.2, "LAK": 11.5, "HSE06": 11.1}, "η": {"r²SCAN": 0.43, "LAK": 0.17, "HSE06": 0.3}}, {"nucleus": "¹¹⁵In of atom 0", "is": "a metal that gains s electrons but holds little of the trapped ones", "neighbours": "O at 2.04, 2.10, 2.12, 2.24 and 2.37 Å; nearest metal Ga at 3.12 Å", "from_the_defect_Å": 2.25, "in_the_perfect_film": "O at 2.09, 2.14, 2.17, 2.19, 2.24 and 2.32 Å; nearest metal In at 3.33 Å", "moved_from_there_Å": 0.23, "s_electrons_gained_in_r²SCAN": 0.06, "in_the_perfect_film_in_r²SCAN": {"C_Q_MHz": -180, "η": 0.12}, "C_Q_MHz": {"r²SCAN": -293, "LAK": -291, "HSE06": -308}, "η": {"r²SCAN": 0.34, "LAK": 0.37, "HSE06": 0.38}}], "other_atoms_within_4_Å": {"columns": "the atom (and its neighbours), its distance from the defect in Å, C_Q in MHz in the perfect film in r²SCAN, the same here in r²SCAN, LAK and HSE06, and η here in r²SCAN", "rows": ["O 85 (In2Ga) 2.08 5.47 6.47 6.06 6.80 0.59", "Ga 62 (4 O, was 5 O) 2.35 24.1 15.9 16.0 16.6 0.60", "In 43 (5 O, was 6 O) 2.50 -230 -250 -248 -263 0.61", "O 140 (InGa2) 2.56 -5.17 -4.84 -4.67 -5.01 0.97", "O 127 (In3) 2.62 3.63 4.59 4.19 4.80 0.29", "O 90 (In2Ga) 2.84 4.96 5.66 5.21 5.88 0.32", "O 88 (In3Ga) 3.01 -4.02 -3.84 -3.73 -4.01 0.45", "O 96 (In3Ga) 3.09 -3.22 2.98 2.78 3.02 0.83", "O 115 (InGa2) 3.21 3.79 3.72 3.41 3.87 0.23", "O 118 (In3Ga) 3.24 -3.12 -3.33 -3.11 -3.39 0.59", "O 100 (In2Ga) 3.33 6.45 6.39 5.91 6.66 0.44", "Ga 71 (4 O) 3.45 -9.5 13.5 13.4 13.8 0.43", "O 159 (In3Ga, was In2Ga2) 3.57 -2.63 -3.14 -3.02 -3.29 0.03", "In 38 (6 O) 3.79 -79 66 65 69 0.62", "In 3 (5 O, was 4 O) 3.80 164 -162 -162 -174 0.28", "O 102 (In2Ga) 3.87 5.36 5.50 5.14 5.75 0.18", "In 23 (6 O) 3.88 206 -258 -256 -272 0.62", "Ga 65 (4 O) 3.94 23.6 22.3 22.5 23.3 0.30", "Ga 63 (4 O) 3.99 -11.8 -10.6 -10.4 -10.8 0.83"]}, "run_times": ["r²SCAN ground state, with core levels and field gradients, in VASP, 2 runs (179 to 180 atoms): 607 to 654 s each on 16 vCPUs (Intel Xeon).", "LAK ground state, with core levels and field gradients, in VASP (179 atoms): 885 s on 16 vCPUs (AMD EPYC).", "HSE06 ground state, with core levels and field gradients, in VASP (179 atoms): 2,891 s on 16 vCPUs (Intel Xeon)."]}